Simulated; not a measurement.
{"formula": "ZrInBi", "space_group": "I4/mmm", "property": "orbital make-up of the electronic states", "method": {"name": "r²SCAN+rVV10, with Löwdin's projections of the states", "program": "our DFT code", "known_error": "In our tests on 61 crystals, our DFT code and VASP agreed within 0.05 eV on a centre and 1 point on a share nine times in ten, but another choice of orbitals often changes a share by 10 to 60% of itself, and typically moves a centre by 0.1 eV, or by 0.3 for an early metal's d and 0.7 for a metal's p."}, "notes": ["Our DFT code projects the states on free atoms' orbitals, made orthogonal by Löwdin's method, and our own script averages over energy, so counts and shares are approximate.", "A shell's centre is the mean energy of the middle 80% of its filled states, over all its element's atoms, and its marks are the means around their 10% and 90% points. Its count includes its share of the bonds, so a formally empty shell has one too.", "Energies are from the Fermi level, and states are counted down to −17 eV. A shell may have gaps between its marks, so its centre is a mean and needn't be a level. Weight in a distant band can pull a mark far out, and the centre too.", "Densities of states are of both spins, and are converged to about 5%, except beside narrow peaks and in dips. Those at the Fermi level are averaged over about 0.1 eV, so beside a steep edge they take in its tail.", "The rest of the states lies in shells that aren't named, such as most elements' outer s, or in no orbital, as between the atoms. Most metals' empty p shells aren't projected on, so their neighbours' counts and shares take in part of that weight.", "These states are calculated without spin–orbit coupling, which would split Bi 6p and In 5p."], "structure": {"cell": {"a": 4.604, "c": 14.459}, "sites": [["Zr", "4c", 0, 0.5, 0], ["In", "4e", 0, 0, 0.1418], ["Bi", "4e", 0, 0, 0.3488]], "relaxed_in": "r²SCAN+rVV10", "starting_structure": "a calculated one from the Alexandria database"}, "values": {"filled_shells": {"Zr 4d": {"electrons_per_atom": 3.2, "centre_eV": -1.9, "lower_mark_eV": -5.3, "upper_mark_eV": -0.5}, "In 5s": {"electrons_per_atom": 1.3, "centre_eV": -5.94, "lower_mark_eV": -8.3, "upper_mark_eV": -2.1}, "In 5p": {"electrons_per_atom": 1.9, "centre_eV": null, "lower_mark_eV": null, "upper_mark_eV": -0.8}, "Bi 6s": {"electrons_per_atom": 1.6, "centre_eV": -11.47, "lower_mark_eV": -12.3, "upper_mark_eV": -6.9}, "Bi 6p": {"electrons_per_atom": 3.3, "centre_eV": -3.37, "lower_mark_eV": -6.4, "upper_mark_eV": -1.3}}, "states_at_the_fermi_level_per_eV_per_atom": 0.25, "mean_states_per_eV_per_atom_in_ranges_from_the_fermi_level": {"−1.5 to 0 eV": 0.55, "−0.3 to 0 eV": 0.29, "0 to 0.3 eV": 0.23, "0 to 1.5 eV": 0.7}, "shares_at_the_fermi_level_percent": {"Zr 4d": 44, "Bi 6p": 22, "In 5p": 20, "In 5s": 5, "Bi 6s": 4, "the rest": 4}, "states_at_the_fermi_level_per_eV_per_atom_of_its_element": {"Zr 4d": 0.33, "In 5s": 0.038, "In 5p": 0.15, "Bi 6s": 0.031, "Bi 6p": 0.17}}, "ground_state": {"method": "r²SCAN+rVV10", "program": "our DFT code", "energy_above_hull_meV_per_atom": 94, "magnetic_order": "none"}, "notes_on_the_results": {"notes": ["Part of In 5p lies far down, among the s bands, which pull its lower mark down to −10.6 eV, and can pull its centre too, which comes out at −3.59 eV, so neither is given as a value.", "Within 1.5 eV of the Fermi level the density of states, per eV and atom and averaged over about 0.1 eV, is highest (1.18) at +1.20 eV. Within 1.5 eV of the Fermi level it is lowest (0.19) at +0.05 eV."]}, "run_times": {"this_property": ["Our DFT code, r²SCAN+rVV10 single point with density of states (6 atoms, 8×8×8 k-mesh, 15×15×15 k-mesh for the density of states): 23 s on 16 vCPUs (Intel Xeon)."]}}